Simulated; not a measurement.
{"formula": "FeNiAl2", "space_group": "P4/mmm", "property": "magnetic ordering temperature, exchange couplings and magnons", "method": {"name": "r²SCAN linear response, with a classical Monte Carlo", "program": "The DFT code and UppASD 6.0.2"}, "notes": ["The spins are turned slightly, with all the electrons free to relax, and the energy is mapped on E = −Σ J e·e over pairs of unit vectors, so a positive J favours parallel spins.", "The Curie–Weiss temperature is much rougher than an ordering temperature, and can have the wrong sign where couplings compete.", "A coupling's neighbours are the number of such pairs that an atom of its first site has, on average.", "The remaining notes are on the crystal's structure and ground state.", "r²SCAN puts the magnetic metals Cr, Fe and Co too low in energy beside many of their compounds, so one that has been made can seem unstable, most of all where that element is among its competing phases.", "r²SCAN can give a metal moments that are too large, or that the real one lacks, and can choose the wrong order."], "caution": "Some of these results are doubtful; see the notes after them.", "values": {"neel_temperature_K": 971, "mean_field_temperature_K": 1190, "curie_weiss_temperature_K": -572, "model_keeps_the_order": true, "magnon_bandwidth_meV": 504, "fastest_magnon_speed_km_per_s": 170, "slowest_magnon_speed_km_per_s": 140, "mean_spins_with_what_they_induce_μB": {"Fe": 1.4}, "chief_couplings": [{"pair": "Fe–Fe", "distance_Å": 2.89, "neighbours": 2, "spins": "opposed", "J_meV": -67.8}, {"pair": "Fe–Fe", "distance_Å": 4.06, "neighbours": 4, "spins": "opposed", "J_meV": -13.3}, {"pair": "Fe–Fe", "distance_Å": 4.98, "neighbours": 8, "spins": "parallel", "J_meV": 2.3}, {"pair": "Fe–Fe", "distance_Å": 5.74, "neighbours": 4, "spins": "parallel", "J_meV": 12.4}, {"pair": "Fe–Fe", "distance_Å": 5.78, "neighbours": 2, "spins": "parallel", "J_meV": -2.8}, {"pair": "Fe–Fe", "distance_Å": 6.42, "neighbours": 8, "spins": "opposed", "J_meV": -4.8}]}, "structure": {"cell": {"a": 4.057, "c": 2.89}, "sites": [["Fe", "1a", 0, 0, 0], ["Ni", "1c", 0.5, 0.5, 0], ["Al", "2e", 0, 0.5, 0.5]], "relaxed_in": "r²SCAN", "starting_structure": "a calculated one from the Open Quantum Materials Database"}, "ground_state": {"method": "r²SCAN", "program": "dft", "energy_above_hull_meV_per_atom": 14, "magnetic_order": "antiferromagnetic"}, "notes_on_the_results": {"notes": ["In this calculation it is a metal.", "All of one atom's couplings add up to: Fe +307 meV. In such a sum each counts as positive where it favours this order. The model fades them out between 12 and 24 Å, and each sum is of the faded ones, though the chief couplings are given whole. In the model, parallel spins lie 227 meV per spin above this order, with the structure held.", "In the model this order is stable against every small turn, so no spiral, canting or other order lies lower.", "The magnons are from linear spin-wave theory without anisotropy. The higher magnons would be broadened by the electrons' spin flips.", "The response is on a k-mesh of 864 points, with a smearing of 0.1 eV.", "A metal's distant couplings converge slowly. In our test on 142 metals of up to 16 atoms, by the force theorem, a k-mesh 1.5 times as fine, with the couplings faded out by 36 Å, changed the mean-field temperature by a median 1%. It changed those stiffnesses and magnon speeds that we would give as values by a median 3%, and one in ten by over 14%, and it reversed the order's stability against small turns in 9 of the metals."]}, "run_times": {"this_property": ["r²SCAN single point (8 atoms, 192 k-points, spin-polarised, light settings): 8 s on 4 vCPUs (AMD EPYC).", "r²SCAN single point with exchange couplings (8 atoms, 864 k-points, spin-polarised): 6.0 min on 4 vCPUs (Intel Xeon).", "UppASD, classical Heisenberg Monte Carlo temperature scan with the model's ground state and spin waves (2 spins and 1,228 couplings per cell, supercells of some thousands of spins): 5.9 min on 4 vCPUs (Intel Xeon).", "Together these used 48 vCPU-minutes."]}}